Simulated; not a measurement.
{"formula": "Y2Ge2O7", "space_group": "P4_32_12", "property": "relaxed structure and formation energy", "method": {"name": "r²SCAN", "program": "dft", "known_error": "On oxides and halides in our tests, it missed measured formation enthalpies by 0.07 eV per atom and volumes by 1% on average. Its competing phases and elements may have used one too. Put on one zero, their energies agreed within 0.13 meV per atom in nine of ten, but about one magnetic run in fifty ended in another state."}, "notes": ["A learned potential took the relaxation's first steps, and DFT finished it. No distortion of lower symmetry was looked for, except any that an order of spins or orbitals brings, so the crystal may be unstable against one.", "The hull is built from a list of measured and predicted phases of these elements, in the same method. Most of those were relaxed by a learned potential and then loosely by DFT, which in a few left the potential's cell as it was.", "In our tests the cohesive energies of 22 transition metals missed by 0.4 eV per atom on average, and a compound carries its elements' errors in proportion.", "A label such as O1 counts that element's sites, in the structure's order.", "The formation energy is relative to hcp Y (ferromagnetic in r²SCAN, unlike the real metal; the moments lower that metal by about 40 meV per Y atom), diamond Ge and O₂ molecules.", "A real form can lie above another if it is made at high pressure or temperature. DFT can also misrank two forms, as r²SCAN puts rutile above anatase, and hcp Co above bcc.", "The gap in r²SCAN is typically 20 to 30% too narrow, by our tests."], "values": {"formation_energy_eV_per_atom": -2.845, "energy_above_hull_meV_per_atom": 8, "cohesive_energy_eV_per_atom": 6.11, "band_gap_eV": 4.69, "gap_is_direct": true, "least_direct_gap_eV": 4.69, "density_g_per_cm3": 5.02, "volume_Å3_per_atom": 13.1, "magnetic_order": "none", "dimensions_of_bonding": 3, "is_polar": false, "nearest_neighbours_Å": {"Ge–O": 1.74, "Y–O": 2.22}, "neighbours": {"Y": "7 O at 2.22 to 2.56 Å [1 more O at 3.38 Å]", "Ge": "4 O (2 at 1.74, 1 at 1.77 and 1 at 1.78 Å) [GeO₄ tetrahedron, angles 95 to 125°]", "O1": "2 Ge at 1.77 Å (135° apart)", "O2": "1 Ge at 1.74 Å and 2 Y at 2.22 and 2.37 Å", "O3": "1 Ge at 1.78 Å and 3 Y (1 at 2.29, 1 at 2.40 and 1 at 2.56 Å)", "O4": "1 Ge at 1.74 Å and 2 Y at 2.25 and 2.28 Å"}, "shortest_distances_of_other_pairs_Å": {"Y–Ge": 3.24, "Ge–Ge": 3.28, "Y–Y": 3.6}, "lowest_mixture_of_other_formulas": [{"formula": "Y2GeO5", "space_group": "C2/c", "share_of_atoms": 0.727, "formation_energy_eV_per_atom": -3.176, "structure_is_from": "the Materials Project"}, {"formula": "GeO2", "space_group": "P4_2/mnm", "share_of_atoms": 0.273, "formation_energy_eV_per_atom": -1.818, "structure_is_from": "the Materials Project"}], "energy_above_that_mixture_meV_per_atom": -40}, "measured": ["Measured at 295 K: a = 6.802 Å and c = 12.376 Å (Redhammer et al., Acta Crystallographica C, 2007; COD 2016209). The relaxed volume is 0.6% larger. In the measured cell, the relaxed fractional coordinates put every atom within 0.01 Å of its measured place.", "Measured: volume 13.01 Å³/atom (295 K, diffraction).", "Measured: volume 13.02 Å³/atom (diffraction)."], "structure": {"cell": {"a": 6.814, "c": 12.411}, "sites": [["Y", "8b", 0.1243, 0.3527, 0.385], ["Ge", "8b", 0.0993, 0.1527, 0.8696], ["O", "4a", 0.196, 0.196, 0], ["O", "8b", 0.0313, 0.077, 0.6264], ["O", "8b", 0.0627, 0.6619, 0.3214], ["O", "8b", 0.143, 0.3151, 0.205]], "relaxed_in": "r²SCAN", "before_relaxation": {"source": "a measured one from the Crystallography Open Database", "space_group": "P4_32_12", "cell": {"a": 6.802, "c": 12.376}, "sites": [["Y", "8b", 0.1234, 0.3525, 0.385], ["Ge", "8b", 0.0988, 0.1531, 0.8697], ["O", "4a", 0.1966, 0.1966, 0], ["O", "8b", 0.0315, 0.0774, 0.6263], ["O", "8b", 0.0635, 0.6617, 0.321], ["O", "8b", 0.1423, 0.3138, 0.2052]]}}, "notes_on_the_results": {"notes": ["Through its 7 O, Y shares edges with 5 Y and 1 Ge, and corners with 5 Ge. Through its 4 O, Ge shares an edge with 1 Y, and corners with 5 Y and 1 Ge (Ge–O–Ge 135°).", "The crystal lies 8 meV per atom above another structure of this formula, one from the Materials Project in space group Fd-3m. That structure has a formation energy of −2.854 eV per atom and 11.1 Å³ per atom, and is listed with 22 atoms in its primitive cell. On its own mesh of k-points, that structure's gap is 4.1 eV in r²SCAN.", "The relaxed crystal is itself among the listed phases, one from the Materials Project, and the Materials Project or the COD lists a sample in its space group.", "No moments survive from a start with parallel spins.", "The band gap is direct, at Γ."]}, "run_times": {"relaxation_and_ground_state": ["The learned potential PET-MAD, first guess at the structure, which DFT may not use (44 atoms): 12 s on 4 vCPUs (AMD EPYC).", "r²SCAN single point (44 atoms, 16 k-points, spin-polarised): 46 s on 4 vCPUs (AMD EPYC).", "r²SCAN single point (44 atoms, 64 k-points): 16 s on 16 vCPUs (AMD EPYC).", "r²SCAN relaxation (44 atoms, 16 k-points, 5 steps): 14 s on 16 vCPUs (AMD EPYC).", "r²SCAN single point with band energies (44 atoms, 16 k-points, bands at 30 k-points): 24 s on 16 vCPUs (AMD EPYC).", "r²SCAN single point with band energies (44 atoms, 16 k-points, bands at 3 k-points): 27 s on 4 vCPUs (AMD EPYC).", "Together these used 20 vCPU-minutes."]}}